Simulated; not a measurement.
{"material": "monolayer α-In₂Se₃ (tetrahedral In down) on Cu(100)", "family": "contacts to monolayer semiconductors", "design": {"channel": "tetra-down-In2Se3", "contact": "Cu", "face": "(100)"}, "system": "monolayer α-In₂Se₃ (tetrahedral In down) on Cu(100)", "channel": "α-In₂Se₃ (tetrahedral In down)", "contact": "Cu", "contact_structure": "fcc", "contact_face": "(100)", "method": "One unstrained sheet on a slab of the contact, relaxed in r²SCAN+rVV10 by our DFT code, with 0.1 eV of Gaussian smearing, from a structure that the learned potential PET-MAD had chosen and relaxed. The free sheet's HSE06 band edges, with spin–orbit shifts from r²SCAN in VASP, are placed by the electrostatic potential at the sheet's innermost atoms. The values are the cells' weighted mean.", "check_against_measurements": {"summary": "Against published spectra of 18 monolayers on clean conductors (such as those of Bruix et al.), hole barriers were 0.20 eV off (root mean square, and 0.64 at worst), and the change from one channel to another 0.13 eV off, while three monolayer transistors' electron barriers (Xing et al. and Liu et al.) were 0.16 to 0.63 eV under the calculated ones. The change from one contact to another is much less sure: in those spectra it was 0.23 eV off, no better than predicting no change (0.20), and in devices, mostly of thicker flakes that were calculated as one sheet, it was 0.34 eV off against 0.42, a gain that rests on one laboratory's series, with only 5 of 14 large calculated changes measured at half their size or more. One more measured contact gave no result, as its relaxation didn't settle. A later comparison, with one spectrum each of MoSSe, WSSe, PtTe₂, phosphorene, arsenene and PbI₂ (such as that of Sakano et al.), was worse: their hole barriers were 0.38 eV off (0.73 for phosphorene), and a change of channel 0.41 eV, against 0.73 for predicting none. Beyond those, only the dichalcogenides of Mo and W, PtSe₂, InSe and GaSe were compared. The other properties, the metallic compounds and most of the other contacts weren't.", "properties": {"electron barrier": {"bar": "missed, with an error of 0.23 eV in a change of contact in spectra, against 0.20 for predicting no change, though it met the bar in devices and, over all the spectra, for a change of channel", "least_change_taken_as_resolved": "0.45 eV"}, "hole barrier": {"bar": "missed, with an error of 0.23 eV in a change of contact in spectra, against 0.20 for predicting no change, though it met the bar in devices and, over all the spectra, for a change of channel", "least_change_taken_as_resolved": "0.45 eV"}}, "failed": {"a barrier's change between two contacts, against spectra": "an error in a change of 0.23 eV, against a bar of 0.40 and 0.20 for predicting no change, though it beat that against devices"}}, "limits": "This is an ideal, clean and static contact to an undoped sheet, unlike a metal that is evaporated straight onto one. The free sheet's edges are moved rigidly, which leaves out the contact's screening of the gap and the mixing of their states. Barriers read from transistors can be far lower. Only pure Fe, Co and Ni have spin, and no charge density wave is looked for, though a contact's free top layer can relax into one. The sheet can shift one thin slab's work function by up to about 0.3 eV.", "notes": ["its edges are moved with the potential at its middle, so once carriers enter a band that lies on one side, the barriers can be off by about 0.3 eV"], "caution": "Some of these results are doubtful; see the notes after them.", "definitions": "The electron barrier is the sheet's conduction edge less the Fermi level, and the hole barrier the Fermi level less its valence edge. The spacing is between the two facing planes of atoms. The work of separation parts the two without letting either relax.", "free_sheet": {"structure": "α", "lattice_A": [4.028, 4.028], "ionisation_energy_eV": 5.498, "electron_affinity_eV": 3.96}, "values": {"electron_barrier_eV": 0.252, "hole_barrier_eV": 1.286, "work_function_of_slab_underside_eV": 4.667, "vacuum_level_change_on_adding_sheet_eV": 0.921, "rigid_work_of_separation_J_per_m2": 0.775, "spacing_between_outer_planes_A": 2.348}, "cells": [{"contact_thickness": "5 planes", "contact_strains": [-0.0103, -0.0204], "area_A2": 98.35, "weight": 0.5, "values": {"electron_barrier_eV": 0.225, "hole_barrier_eV": 1.313, "work_function_of_slab_underside_eV": 4.647, "vacuum_level_change_on_adding_sheet_eV": 0.917, "rigid_work_of_separation_J_per_m2": 0.769, "spacing_between_outer_planes_A": 2.357}, "largest_force_eV_per_A": 0.028, "structure_from_learned_potential": {"cell_A": [[0.0, 6.976, 0.0], [-14.097, -3.488, 0.0], [0.0, 0.0, 30.428]], "symbols": ["Se", "In", "Se", "In", "Se", "Se", "In", "Se", "In", "Se", "Se", "In", "Se", "In", "Se", "Se", "In", "Se", "In", "Se", "Se", "In", "Se", "In", "Se", "Se", "In", "Se", "In", "Se", "Se", "In", "Se", "In", "Se", "Cu", "Cu", "Cu", "Cu", "Cu", "Cu", "Cu", "Cu", "Cu", "Cu", "Cu", "Cu", "Cu", "Cu", "Cu", "Cu", "Cu", "Cu", "Cu", "Cu", "Cu", "Cu", "Cu", "Cu", "Cu", "Cu", "Cu", "Cu", "Cu", "Cu", "Cu", "Cu", "Cu", "Cu", "Cu", "Cu", "Cu", "Cu", "Cu", "Cu", "Cu", "Cu", "Cu", "Cu", "Cu", "Cu", "Cu", "Cu", "Cu", "Cu", "Cu", "Cu", "Cu", "Cu", "Cu", "Cu", "Cu", "Cu", "Cu", "Cu", "Cu", "Cu", "Cu", "Cu", "Cu", "Cu", "Cu", "Cu", "Cu", "Cu", "Cu", "Cu", "Cu", "Cu", "Cu", "Cu", "Cu", "Cu", "Cu", "Cu"], "positions_A": [[-17.488, 2.523, 16.535], [-17.482, 4.805, 17.945], [-17.474, 4.859, 20.46], [-15.462, 3.697, 22.13], [-17.471, 2.519, 23.428], [-13.466, 2.495, 16.511], [-13.432, 4.795, 17.898], [-13.443, 4.864, 20.418], [-11.44, 3.704, 22.102], [-13.446, 2.529, 23.413], [-15.461, 5.95, 16.592], [-15.473, 8.306, 17.859], [-15.463, 8.354, 20.383], [-13.438, 7.19, 22.098], [-15.448, 6.031, 23.414], [-9.454, 2.48, 16.556], [-9.433, 4.814, 17.868], [-9.414, 4.866, 20.389], [-7.409, 3.697, 22.105], [-9.43, 2.541, 23.41], [-11.433, 5.98, 16.522], [-11.47, 8.291, 17.884], [-11.436, 8.354, 20.403], [-9.412, 7.189, 22.115], [-11.426, 6.024, 23.408], [-5.411, 2.463, 16.619], [-5.412, 4.833, 17.86], [-5.389, 4.866, 20.385], [-3.374, 3.695, 22.11], [-5.394, 2.544, 23.421], [-7.425, 6.001, 16.522], [-7.451, 8.291, 17.926], [-7.405, 8.349, 20.443], [-5.389, 7.181, 22.143], [-7.407, 6.011, 23.422], [-0.003, -0.0, 14.244], [-0.006, 3.486, 14.224], [-1.761, 1.749, 14.256], [-3.524, 0.002, 14.246], [-1.774, 5.234, 14.22], [-3.524, 3.486, 14.202], [-5.281, 1.751, 14.264], [-7.036, 0.004, 14.246], [-8.789, -1.735, 14.236], [-5.279, 5.231, 14.209], [-7.04, 3.484, 14.21], [-8.809, 1.741, 14.252], [-10.577, -0.004, 14.245], [-12.329, -1.747, 14.249], [-10.554, 3.487, 14.237], [-12.343, 1.752, 14.246], [-12.335, 3.488, 12.443], [-12.335, 0.0, 12.443], [0.0, 1.744, 12.443], [-1.762, 0.0, 12.443], [0.0, 5.232, 12.443], [-1.762, 3.488, 12.443], [-3.524, 1.744, 12.443], [-5.286, 0.0, 12.443], [-7.049, -1.744, 12.443], [-3.524, 5.232, 12.443], [-5.286, 3.488, 12.443], [-7.049, 1.744, 12.443], [-8.811, 0.0, 12.443], [-10.573, -1.744, 12.443], [-8.811, 3.488, 12.443], [-10.573, 1.744, 12.443], [-10.573, 3.488, 10.612], [-10.573, 0.0, 10.612], [-12.335, -1.744, 10.612], [-14.097, 3.488, 10.612], [-12.335, 1.744, 10.612], [-14.097, 0.0, 10.612], [-1.762, 1.744, 10.612], [-3.524, 0.0, 10.612], [-5.286, 5.232, 10.612], [-1.762, 5.232, 10.612], [-3.524, 3.488, 10.612], [-5.286, 1.744, 10.612], [-7.049, 0.0, 10.612], [-8.811, -1.744, 10.612], [-7.049, 3.488, 10.612], [-8.811, 1.744, 10.612], [-8.811, 3.488, 8.774], [-8.811, 0.0, 8.774], [-10.573, -1.744, 8.774], [-12.335, 3.488, 8.774], [-10.573, 1.744, 8.774], [-12.335, 0.0, 8.774], [-14.097, -1.744, 8.774], [-1.762, 0.0, 8.774], [-3.524, 5.232, 8.774], [-14.097, 1.744, 8.774], [-1.762, 3.488, 8.774], [-3.524, 1.744, 8.774], [-5.286, 0.0, 8.774], [-7.049, 5.232, 8.774], [-5.286, 3.488, 8.774], [-7.049, 1.744, 8.774], [-7.049, 3.488, 7.0], [-7.049, 0.0, 7.0], [-8.811, -1.744, 7.0], [-10.573, 3.488, 7.0], [-8.811, 1.744, 7.0], [-10.573, 0.0, 7.0], [-12.335, -1.744, 7.0], [0.0, 0.0, 7.0], [-1.762, 5.232, 7.0], [-12.335, 1.744, 7.0], [0.0, 3.488, 7.0], [-1.762, 1.744, 7.0], [-3.524, 0.0, 7.0], [-5.286, 5.232, 7.0], [-3.524, 3.488, 7.0], [-5.286, 1.744, 7.0]]}, "structure_after_dft": {"cell_A": [[0.0, 6.976, 0.0], [-14.097, -3.488, 0.0], [0.0, 0.0, 30.428]], "symbols": ["Se", "In", "Se", "In", "Se", "Se", "In", "Se", "In", "Se", "Se", "In", "Se", "In", "Se", "Se", "In", "Se", "In", "Se", "Se", "In", "Se", "In", "Se", "Se", "In", "Se", "In", "Se", "Se", "In", "Se", "In", "Se", "Cu", "Cu", "Cu", "Cu", "Cu", "Cu", "Cu", "Cu", "Cu", "Cu", "Cu", "Cu", "Cu", "Cu", "Cu", "Cu", "Cu", "Cu", "Cu", "Cu", "Cu", "Cu", "Cu", "Cu", "Cu", "Cu", "Cu", "Cu", "Cu", "Cu", "Cu", "Cu", "Cu", "Cu", "Cu", "Cu", "Cu", "Cu", "Cu", "Cu", "Cu", "Cu", "Cu", "Cu", "Cu", "Cu", "Cu", "Cu", "Cu", "Cu", "Cu", "Cu", "Cu", "Cu", "Cu", "Cu", "Cu", "Cu", "Cu", "Cu", "Cu", "Cu", "Cu", "Cu", "Cu", "Cu", "Cu", "Cu", "Cu", "Cu", "Cu", "Cu", "Cu", "Cu", "Cu", "Cu", "Cu", "Cu", "Cu", "Cu"], "positions_A": [[-17.495, 2.483, 16.552], [-17.484, 4.763, 17.965], [-17.477, 4.848, 20.482], [-15.461, 3.696, 22.133], [-17.469, 2.524, 23.452], [-13.471, 2.483, 16.523], [-13.441, 4.784, 17.917], [-13.448, 4.854, 20.441], [-11.435, 3.705, 22.107], [-13.443, 2.534, 23.431], [-15.48, 5.939, 16.626], [-15.472, 8.304, 17.892], [-15.466, 8.339, 20.421], [-13.442, 7.192, 22.11], [-15.448, 6.028, 23.439], [-9.442, 2.47, 16.581], [-9.443, 4.813, 17.891], [-9.413, 4.854, 20.417], [-7.403, 3.699, 22.123], [-9.427, 2.542, 23.43], [-11.444, 5.971, 16.537], [-11.466, 8.29, 17.901], [-11.435, 8.344, 20.426], [-9.411, 7.191, 22.119], [-11.426, 6.027, 23.425], [-5.41, 2.438, 16.661], [-5.417, 4.816, 17.897], [-5.389, 4.848, 20.427], [-3.374, 3.696, 22.133], [-5.393, 2.539, 23.449], [-7.422, 5.971, 16.535], [-7.451, 8.257, 17.947], [-7.402, 8.339, 20.467], [-5.387, 7.18, 22.148], [-7.408, 6.015, 23.444], [-0.007, 0.004, 14.229], [-0.001, 3.486, 14.197], [-1.762, 1.754, 14.254], [-3.528, 0.004, 14.239], [-1.766, 5.235, 14.186], [-3.523, 3.488, 14.182], [-5.286, 1.759, 14.262], [-7.042, 0.005, 14.234], [-8.806, -1.739, 14.2], [-5.286, 5.232, 14.179], [-7.05, 3.487, 14.186], [-8.812, 1.748, 14.241], [-10.573, -0.0, 14.224], [-12.333, -1.742, 14.228], [-10.571, 3.486, 14.212], [-12.341, 1.749, 14.216], [-12.335, 3.488, 12.429], [-12.335, 0.0, 12.429], [0.0, 1.744, 12.429], [-1.762, 0.0, 12.429], [0.0, 5.232, 12.429], [-1.762, 3.488, 12.429], [-3.524, 1.744, 12.429], [-5.286, 0.0, 12.429], [-7.049, -1.744, 12.429], [-3.524, 5.232, 12.429], [-5.286, 3.488, 12.429], [-7.049, 1.744, 12.429], [-8.811, 0.0, 12.429], [-10.573, -1.744, 12.429], [-8.811, 3.488, 12.429], [-10.573, 1.744, 12.429], [-10.573, 3.488, 10.598], [-10.573, 0.0, 10.598], [-12.335, -1.744, 10.598], [-14.097, 3.488, 10.598], [-12.335, 1.744, 10.598], [-14.097, 0.0, 10.598], [-1.762, 1.744, 10.598], [-3.524, 0.0, 10.598], [-5.286, 5.232, 10.598], [-1.762, 5.232, 10.598], [-3.524, 3.488, 10.598], [-5.286, 1.744, 10.598], [-7.049, 0.0, 10.598], [-8.811, -1.744, 10.598], [-7.049, 3.488, 10.598], [-8.811, 1.744, 10.598], [-8.811, 3.488, 8.772], [-8.811, 0.0, 8.772], [-10.573, -1.744, 8.772], [-12.335, 3.488, 8.772], [-10.573, 1.744, 8.772], [-12.335, 0.0, 8.772], [-14.097, -1.744, 8.772], [-1.762, 0.0, 8.772], [-3.524, 5.232, 8.772], [-14.097, 1.744, 8.772], [-1.762, 3.488, 8.772], [-3.524, 1.744, 8.772], [-5.286, 0.0, 8.772], [-7.049, 5.232, 8.772], [-5.286, 3.488, 8.772], [-7.049, 1.744, 8.772], [-7.049, 3.488, 7.003], [-7.049, 0.0, 7.003], [-8.811, -1.744, 7.003], [-10.573, 3.488, 7.003], [-8.811, 1.744, 7.003], [-10.573, 0.0, 7.003], [-12.335, -1.744, 7.003], [0.0, 0.0, 7.003], [-1.762, 5.232, 7.003], [-12.335, 1.744, 7.003], [0.0, 3.488, 7.003], [-1.762, 1.744, 7.003], [-3.524, 0.0, 7.003], [-5.286, 5.232, 7.003], [-3.524, 3.488, 7.003], [-5.286, 1.744, 7.003]]}}, {"contact_thickness": "6 planes", "contact_strains": [-0.0103, -0.0204], "area_A2": 98.35, "weight": 0.5, "values": {"electron_barrier_eV": 0.278, "hole_barrier_eV": 1.26, "work_function_of_slab_underside_eV": 4.688, "vacuum_level_change_on_adding_sheet_eV": 0.925, "rigid_work_of_separation_J_per_m2": 0.78, "spacing_between_outer_planes_A": 2.34}, "largest_force_eV_per_A": 0.019, "structure_from_learned_potential": {"cell_A": [[0.0, 6.976, 0.0], [-14.097, -3.488, 0.0], [0.0, 0.0, 32.254]], "symbols": ["Se", "In", "Se", "In", "Se", "Se", "In", "Se", "In", "Se", "Se", "In", "Se", "In", "Se", "Se", "In", "Se", "In", "Se", "Se", "In", "Se", "In", "Se", "Se", "In", "Se", "In", "Se", "Se", "In", "Se", "In", "Se", "Cu", "Cu", "Cu", "Cu", "Cu", "Cu", "Cu", "Cu", "Cu", "Cu", "Cu", "Cu", "Cu", "Cu", "Cu", "Cu", "Cu", "Cu", "Cu", "Cu", "Cu", "Cu", "Cu", "Cu", "Cu", "Cu", "Cu", "Cu", "Cu", "Cu", "Cu", "Cu", "Cu", "Cu", "Cu", "Cu", "Cu", "Cu", "Cu", "Cu", "Cu", "Cu", "Cu", "Cu", "Cu", "Cu", "Cu", "Cu", "Cu", "Cu", "Cu", "Cu", "Cu", "Cu", "Cu", "Cu", "Cu", "Cu", "Cu", "Cu", "Cu", "Cu", "Cu", "Cu", "Cu", "Cu", "Cu", "Cu", "Cu", "Cu", "Cu", "Cu", "Cu", "Cu", "Cu", "Cu", "Cu", "Cu", "Cu", "Cu", "Cu", "Cu", "Cu", "Cu", "Cu", "Cu", "Cu", "Cu", "Cu", "Cu", "Cu", "Cu", "Cu", "Cu", "Cu", "Cu"], "positions_A": [[-13.858, -0.976, 18.364], [-13.838, 1.309, 19.767], [-13.829, 1.383, 22.281], [-11.815, 0.227, 23.949], [-13.821, -0.953, 25.251], [-9.837, -0.991, 18.345], [-9.802, 1.315, 19.717], [-9.797, 1.389, 22.236], [-7.788, 0.229, 23.924], [-9.799, -0.94, 25.233], [-11.827, 2.472, 18.41], [-11.84, 4.819, 19.694], [-11.818, 4.879, 22.214], [-9.792, 3.718, 23.924], [-11.801, 2.558, 25.239], [-5.814, -1.012, 18.407], [-5.803, 1.332, 19.694], [-5.766, 1.39, 22.215], [-3.757, 0.221, 23.937], [-5.78, -0.931, 25.24], [-7.802, 2.498, 18.345], [-7.842, 4.805, 19.718], [-7.786, 4.877, 22.235], [-5.766, 3.715, 23.95], [-7.783, 2.548, 25.233], [-1.773, -1.032, 18.454], [-1.774, 1.334, 19.697], [-1.744, 1.386, 22.22], [0.273, 0.222, 23.936], [-1.742, -0.93, 25.254], [-3.783, 2.514, 18.364], [-3.811, 4.799, 19.767], [-3.755, 4.871, 22.281], [-1.742, 3.71, 23.975], [-3.76, 2.536, 25.252], [-0.001, -0.004, 16.034], [-0.004, 3.491, 16.078], [-1.759, 1.742, 16.038], [-3.518, -0.003, 16.035], [-1.76, 5.24, 16.094], [-3.515, 3.49, 16.079], [-5.268, 1.749, 16.057], [-7.037, -0.003, 16.061], [-8.817, -1.741, 16.076], [-5.284, 5.234, 16.086], [-7.046, 3.486, 16.075], [-8.802, 1.746, 16.076], [-10.572, -0.002, 16.073], [-12.35, -1.74, 16.056], [-10.581, 3.486, 16.06], [-12.334, 1.746, 16.086], [-12.335, 3.488, 14.272], [-12.335, 0.0, 14.272], [0.0, 1.744, 14.272], [-1.762, 0.0, 14.272], [0.0, 5.232, 14.272], [-1.762, 3.488, 14.272], [-3.524, 1.744, 14.272], [-5.286, 0.0, 14.272], [-7.049, -1.744, 14.272], [-3.524, 5.232, 14.272], [-5.286, 3.488, 14.272], [-7.049, 1.744, 14.272], [-8.811, 0.0, 14.272], [-10.573, -1.744, 14.272], [-8.811, 3.488, 14.272], [-10.573, 1.744, 14.272], [-10.573, 3.488, 12.443], [-10.573, 0.0, 12.443], [-12.335, -1.744, 12.443], [-14.097, 3.488, 12.443], [-12.335, 1.744, 12.443], [-14.097, 0.0, 12.443], [-1.762, 1.744, 12.443], [-3.524, 0.0, 12.443], [-5.286, 5.232, 12.443], [-1.762, 5.232, 12.443], [-3.524, 3.488, 12.443], [-5.286, 1.744, 12.443], [-7.049, 0.0, 12.443], [-8.811, -1.744, 12.443], [-7.049, 3.488, 12.443], [-8.811, 1.744, 12.443], [-8.811, 3.488, 10.612], [-8.811, 0.0, 10.612], [-10.573, -1.744, 10.612], [-12.335, 3.488, 10.612], [-10.573, 1.744, 10.612], [-12.335, 0.0, 10.612], [-14.097, -1.744, 10.612], [-1.762, 0.0, 10.612], [-3.524, 5.232, 10.612], [-14.097, 1.744, 10.612], [-1.762, 3.488, 10.612], [-3.524, 1.744, 10.612], [-5.286, 0.0, 10.612], [-7.049, 5.232, 10.612], [-5.286, 3.488, 10.612], [-7.049, 1.744, 10.612], [-7.049, 3.488, 8.776], [-7.049, 0.0, 8.776], [-8.811, -1.744, 8.776], [-10.573, 3.488, 8.776], [-8.811, 1.744, 8.776], [-10.573, 0.0, 8.776], [-12.335, -1.744, 8.776], [0.0, 0.0, 8.776], [-1.762, 5.232, 8.776], [-12.335, 1.744, 8.776], [0.0, 3.488, 8.776], [-1.762, 1.744, 8.776], [-3.524, 0.0, 8.776], [-5.286, 5.232, 8.776], [-3.524, 3.488, 8.776], [-5.286, 1.744, 8.776], [-5.286, 3.488, 7.0], [-5.286, 0.0, 7.0], [-7.049, 5.232, 7.0], [-8.811, 3.488, 7.0], [-7.049, 1.744, 7.0], [-8.811, 0.0, 7.0], [-10.573, -1.744, 7.0], [-12.335, 3.488, 7.0], [-14.097, 1.744, 7.0], [-10.573, 1.744, 7.0], [-12.335, 0.0, 7.0], [-14.097, -1.744, 7.0], [-1.762, 0.0, 7.0], [-3.524, 5.232, 7.0], [-1.762, 3.488, 7.0], [-3.524, 1.744, 7.0]]}, "structure_after_dft": {"cell_A": [[0.0, 6.976, 0.0], [-14.097, -3.488, 0.0], [0.0, 0.0, 32.254]], "symbols": ["Se", "In", "Se", "In", "Se", "Se", "In", "Se", "In", "Se", "Se", "In", "Se", "In", "Se", "Se", "In", "Se", "In", "Se", "Se", "In", "Se", "In", "Se", "Se", "In", "Se", "In", "Se", "Se", "In", "Se", "In", "Se", "Cu", "Cu", "Cu", "Cu", "Cu", "Cu", "Cu", "Cu", "Cu", "Cu", "Cu", "Cu", "Cu", "Cu", "Cu", "Cu", "Cu", "Cu", "Cu", "Cu", "Cu", "Cu", "Cu", "Cu", "Cu", "Cu", "Cu", "Cu", "Cu", "Cu", "Cu", "Cu", "Cu", "Cu", "Cu", "Cu", "Cu", "Cu", "Cu", "Cu", "Cu", "Cu", "Cu", "Cu", "Cu", "Cu", "Cu", "Cu", "Cu", "Cu", "Cu", "Cu", "Cu", "Cu", "Cu", "Cu", "Cu", "Cu", "Cu", "Cu", "Cu", "Cu", "Cu", "Cu", "Cu", "Cu", "Cu", "Cu", "Cu", "Cu", "Cu", "Cu", "Cu", "Cu", "Cu", "Cu", "Cu", "Cu", "Cu", "Cu", "Cu", "Cu", "Cu", "Cu", "Cu", "Cu", "Cu", "Cu", "Cu", "Cu", "Cu", "Cu", "Cu", "Cu", "Cu", "Cu"], "positions_A": [[-13.852, -1.007, 18.362], [-13.834, 1.275, 19.782], [-13.829, 1.38, 22.303], [-11.814, 0.229, 23.957], [-13.822, -0.944, 25.277], [-9.832, -1.001, 18.344], [-9.802, 1.303, 19.742], [-9.8, 1.385, 22.27], [-7.787, 0.234, 23.945], [-9.799, -0.934, 25.264], [-11.832, 2.462, 18.424], [-11.829, 4.815, 19.721], [-11.818, 4.869, 22.251], [-9.792, 3.723, 23.945], [-11.802, 2.558, 25.267], [-5.808, -1.024, 18.421], [-5.808, 1.326, 19.723], [-5.769, 1.381, 22.252], [-3.756, 0.228, 23.958], [-5.778, -0.93, 25.268], [-7.804, 2.486, 18.345], [-7.836, 4.791, 19.742], [-7.787, 4.873, 22.269], [-5.764, 3.718, 23.958], [-7.78, 2.554, 25.264], [-1.772, -1.05, 18.483], [-1.771, 1.328, 19.723], [-1.746, 1.377, 22.254], [0.274, 0.228, 23.958], [-1.742, -0.933, 25.276], [-3.784, 2.481, 18.361], [-3.81, 4.763, 19.782], [-3.758, 4.868, 22.302], [-1.74, 3.71, 23.971], [-3.757, 2.544, 25.277], [0.0, -0.0, 16.019], [-0.007, 3.495, 16.069], [-1.762, 1.742, 16.014], [-3.525, -0.001, 16.019], [-1.762, 5.247, 16.095], [-3.516, 3.496, 16.068], [-5.278, 1.749, 16.03], [-7.043, -0.002, 16.041], [-8.818, -1.743, 16.058], [-5.286, 5.235, 16.08], [-7.045, 3.491, 16.062], [-8.804, 1.745, 16.059], [-10.578, 0.004, 16.061], [-12.343, -1.74, 16.029], [-10.578, 3.485, 16.041], [-12.336, 1.748, 16.081], [-12.335, 3.488, 14.258], [-12.335, 0.0, 14.258], [0.0, 1.744, 14.258], [-1.762, 0.0, 14.258], [0.0, 5.232, 14.258], [-1.762, 3.488, 14.258], [-3.524, 1.744, 14.258], [-5.286, 0.0, 14.258], [-7.049, -1.744, 14.258], [-3.524, 5.232, 14.258], [-5.286, 3.488, 14.258], [-7.049, 1.744, 14.258], [-8.811, 0.0, 14.258], [-10.573, -1.744, 14.258], [-8.811, 3.488, 14.258], [-10.573, 1.744, 14.258], [-10.573, 3.488, 12.429], [-10.573, 0.0, 12.429], [-12.335, -1.744, 12.429], [-14.097, 3.488, 12.429], [-12.335, 1.744, 12.429], [-14.097, 0.0, 12.429], [-1.762, 1.744, 12.429], [-3.524, 0.0, 12.429], [-5.286, 5.232, 12.429], [-1.762, 5.232, 12.429], [-3.524, 3.488, 12.429], [-5.286, 1.744, 12.429], [-7.049, 0.0, 12.429], [-8.811, -1.744, 12.429], [-7.049, 3.488, 12.429], [-8.811, 1.744, 12.429], [-8.811, 3.488, 10.603], [-8.811, 0.0, 10.603], [-10.573, -1.744, 10.603], [-12.335, 3.488, 10.603], [-10.573, 1.744, 10.603], [-12.335, 0.0, 10.603], [-14.097, -1.744, 10.603], [-1.762, 0.0, 10.603], [-3.524, 5.232, 10.603], [-14.097, 1.744, 10.603], [-1.762, 3.488, 10.603], [-3.524, 1.744, 10.603], [-5.286, 0.0, 10.603], [-7.049, 5.232, 10.603], [-5.286, 3.488, 10.603], [-7.049, 1.744, 10.603], [-7.049, 3.488, 8.781], [-7.049, 0.0, 8.781], [-8.811, -1.744, 8.781], [-10.573, 3.488, 8.781], [-8.811, 1.744, 8.781], [-10.573, 0.0, 8.781], [-12.335, -1.744, 8.781], [0.0, 0.0, 8.781], [-1.762, 5.232, 8.781], [-12.335, 1.744, 8.781], [0.0, 3.488, 8.781], [-1.762, 1.744, 8.781], [-3.524, 0.0, 8.781], [-5.286, 5.232, 8.781], [-3.524, 3.488, 8.781], [-5.286, 1.744, 8.781], [-5.286, 3.488, 7.006], [-5.286, 0.0, 7.006], [-7.049, 5.232, 7.006], [-8.811, 3.488, 7.006], [-7.049, 1.744, 7.006], [-8.811, 0.0, 7.006], [-10.573, -1.744, 7.006], [-12.335, 3.488, 7.006], [-14.097, 1.744, 7.006], [-10.573, 1.744, 7.006], [-12.335, 0.0, 7.006], [-14.097, -1.744, 7.006], [-1.762, 0.0, 7.006], [-3.524, 5.232, 7.006], [-1.762, 3.488, 7.006], [-3.524, 1.744, 7.006]]}}], "notes_on_the_results": {"notes": ["the sheet is polar, so its ionisation energy and affinity are those of the side that faces the contact; on the free sheet's far side the vacuum level differs from that side's by +1.36 eV, in r²SCAN", "in the slab's own method the sheet's conduction edge lies at +0.08 eV from the Fermi level, so with 0.1 eV of smearing electrons enter that band and hold the Fermi level there; the electron barrier uses HSE06's edge with its spin–orbit shift, which lies at +0.17 eV from that one", "some of the sheet's atoms lie about a bond's length from the contact's, so mixed states may lie in its gap"]}, "run_times": ["starting structure from the learned potential PET-MAD, 2 runs (115 to 131 atoms): 53 to 88 s each on 16 vCPUs (AMD EPYC, Intel Xeon).", "r²SCAN+rVV10 relaxation in our DFT code, 2 runs (115 to 131 atoms): 523 to 640 s each on 60 vCPUs (AMD EPYC, Intel Xeon).", "r²SCAN+rVV10 single point in our DFT code, 2 runs (115 to 131 atoms): 226 to 473 s each on 60 vCPUs (AMD EPYC, Intel Xeon).", "r²SCAN+rVV10 single points on the whole and its two parts in our DFT code, 2 runs (115 to 131 atoms): 263 to 303 s each on 60 vCPUs (AMD EPYC)."]}